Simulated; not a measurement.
{"formula": "NiSnF6", "space_group": "C2/m", "property": "altermagnetism and spin splitting", "method": {"name": "r²SCAN+U (U = 2.4 eV on Ni)", "program": "dft", "known_error": "Its classing of a given order agreed with a second analysis for all 137 antiferromagnets in our tests, so it is as sure as the calculated order and structure."}, "notes": ["The values leave out spin–orbit coupling.", "The remaining notes are on the crystal's structure and ground state.", "In our tests on five chlorides and bromides, the gap in r²SCAN with a U was up to 1.5 eV too narrow. We have tested no fluoride, whose gap may be several eV too narrow.", "r²SCAN+U can choose the wrong magnetic order, or give one to a crystal that really has none."], "caution": "The crystal's structure or ground state is in some doubt; see the notes after the results.", "structure": {"cell": {"a": 9.22, "b": 5.598, "c": 5.304, "beta": 125.11}, "sites": [["Ni", "2a", 0, 0, 0], ["Sn", "2d", 0, 0.5, 0.5], ["F", "4i", 0.2523, 0, 0.1313], ["F", "8j", 0.0603, 0.2518, 0.3119]], "relaxed_in": "r²SCAN+U (U = 2.4 eV on Ni)", "starting_structure": "a calculated one from the Alexandria database"}, "values": {"is_altermagnet": false, "largest_spin_moment_within_a_sphere_μB": 1.76}, "ground_state": {"method": "r²SCAN+U", "program": "dft", "energy_above_hull_meV_per_atom": 12, "magnetic_order": "antiferromagnetic"}, "notes_on_the_results": {"notes": ["In the calculated order, spins are opposed in all of the Ni–Ni pairs at 5.30 Å and in half at 5.39 Å. The real crystal's pattern can be another.", "It isn't an altermagnet, since a translation takes one spin's atoms to the other's, which makes the two spins' bands the same at every k-point. None of the orders that were searched is one.", "The remaining notes are on the crystal's structure and ground state.", "The crystal lies 12 meV per atom above another structure of this formula, one from the Materials Project in space group R-3."]}}